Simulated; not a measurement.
{"formula": "Sc4Rh2CuGa", "space_group": "R-3m", "property": "optical response and colour of a metal", "method": {"name": "r²SCAN", "program": "dft", "known_error": "In our tests on 21 metals, its reflectance near 633 nm missed the measured one by 4 percentage points in the median, but by 19 to 28 in copper, TiN and AuAl₂, and in an earlier test by 38 in VN."}, "notes": ["The spectrum is that of independent particles, without local fields or spin–orbit coupling. The free electrons' damping isn't calculated, but taken as 0.1 eV. The transitions between bands are smeared by 0.1 eV, and their lifetimes, which would smooth peaks and dips, are left out.", "A reflectance is a flat surface's at normal incidence, and the colour is that of its mirror reflection in daylight. They and ε are means over polarisations. The film is free-standing and has that mean ε, and the sunlight is AM1.5G. The sphere is far smaller than the wavelength, and a value for a range is a mean over photon energy. The dip is the lowest clear local minimum from 390 to 750 nm, and its place is only rough.", "The lowest plasmon is taken as the first energy at which ε₁ rises through zero with an ε₂ under 2, or under 5 if that zero is sharp. The strongest peak of energy loss can lie far higher. Over 8 eV ε₁ often grazes zero, so the plasmon can be many eV wide, and another zero could have counted. Its energy hasn't been tested against measurement."], "structure": {"cell": {"a": 4.598, "c": 22.569}, "sites": [["Sc", "6c", 0, 0, 0.1223], ["Sc", "6c", 0, 0, 0.3727], ["Rh", "6c", 0, 0, 0.2496], ["Cu", "3a", 0, 0, 0], ["Ga", "3b", 0, 0, 0.5]], "relaxed_in": "r²SCAN", "starting_structure": "a calculated one from the Alexandria database"}, "values": {"unscreened_plasma_energy_of_free_electrons_eV": 4.41, "polarisation_of_plasmon_and_onset": "none, as they are those of the mean ε", "lowest_plasmon_eV": 13.32, "interband_onset_eV": null, "reflectance_percent": {"450 nm": 35, "550 nm": 29, "633 nm": 40, "650 nm": 43}, "permittivity_at_633_nm": {"ε1": -1.2, "ε2": 6.8}, "dip_in_reflectance": {"wavelength_nm": 540, "reflectance_percent": 29}, "interband_ε2": {"0.5 eV": 91, "0.75 eV": 50, "1 eV": 24, "1.25 eV": 11, "1.5 eV": 7.3, "2 eV": 6.5, "3 eV": 9.2, "5 eV": 12}, "plasmonic_quality_−ε1/ε2_at_633_nm": 0.18, "colour_CIELAB": {"L*": 64, "a*": 9, "b*": -3, "C*": 10}, "sunlight_absorbed_by_an_opaque_piece_percent": 42, "daylight_through_a_10_nm_film_percent": 51, "width_of_hyperbolic_range_eV": 0.0, "absorption_of_a_small_sphere_in_water_um2_per_um3": {"400 to 700 nm": 20, "700 to 1350 nm": 8.7}, "mean_interband_ε2_from_800_to_2500_nm": 31}, "ground_state": {"method": "r²SCAN", "program": "dft", "energy_above_hull_meV_per_atom": 46, "magnetic_order": "none"}, "notes_on_the_results": {"notes": ["The mean ε₁ first rises through zero at 2.06 eV, but with an ε₂ of 6.7 that is too damped to count as a plasmon. The lowest zero that is sharp, or has little loss, is the plasmon at 13.32 eV.", "Up to 8 eV, the mean ε₂ of the transitions between bands has a local peak of 15 at 4.7 eV. It is already over 1 at 0.3 eV, the lowest energy that is looked at, so no onset is given. A clear window, in which it stays under 1 just above the plasmon, is looked for only where the plasmon lies under 5 eV.", "Between 0.5 and 5 eV, a small sphere of it in water absorbs with its most prominent peak at 1.89 eV, where its cross-section for each volume is 28 μm² per μm³ and ε is −2.1 + 6.6i. By 5 eV that cross-section has risen further, to 44. The sphere's plasmon needs ε₁ near −3.5 and a small ε₂."]}, "run_times": {"this_property": ["r²SCAN single point with independent-particle optics (8 atoms, 500 k-points, 128 bands, k·p interpolation between the k-points): 52 s on 4 vCPUs (AMD EPYC)."]}}